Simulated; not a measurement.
{"material": "Bi on diamond(111)", "family": "contacts to diamond", "design": {"semiconductor": "diamond", "face": "(111)", "contact": "Bi", "termination": null}, "name": "Bi on diamond(111)", "semiconductor": "diamond", "semiconductor_face": "(111)", "contact": "Bi", "contact_structure": "arsenic type", "contact_space_group": "R-3m", "spin": "none, so any magnetic order is left out", "terminating_element": null, "segregated_element": null, "method": "Periodic cells of alternating semiconductor and contact, each with two interfaces and its own orientation of the contact, which takes the strain. The learned potential PET-MAD chose each cell's endings and arrangement. Our DFT code then relaxed all but the semiconductor's middle in r²SCAN (PAW, 480 eV). A barrier joins r²SCAN's Fermi level to the bulk's HSE06 band edges through the electrostatic potential in that middle, with spin–orbit coupling in the valence edge. It and the interface energy are means of the cell's two interfaces. The interface energy is against the bulk semiconductor and the strained contact, whose strain energy is the learned potential's, at the chemical potentials given, which are in the middle of any range that is left free, and against the pure element for any added atoms. That with no reservoir has each cell at the potentials that favour it least, of those that the two crystals allow. A relaxation has settled once its forces are under 0.12 eV/Å and the next step promises under 0.03 eV, or once they are under 0.35 eV/Å and two steps have gained under 0.03 eV.", "check_against_measurements": {"summary": "This method failed its comparison with measurements on such contacts. Against published hole barriers of 38 contacts on bare or terminated diamond, it was 0.62 eV off (root mean square), and 0.31 eV too high on average. The difference between two contacts or terminations was 0.66 eV off, which ties with the 0.67 eV of predicting none. Compounds and interface energies are unchecked. That comparison came before terminated faces were made to keep their order, and a rerun of most of those cases was no better. The calculated gap is 5.30 eV, against a measured 5.47 (as quoted by Baumann and Nemanich, Journal of Applied Physics 83, 2072, 1998). So these values are this method's, and aren't known to be a real contact's.", "properties": {}}, "notes": ["every interface is clean and at 0 K; the search lets the outer 3 to 4 Å of each crystal mix, which for a reactive metal can take up most or all of the contact, as that may be only 11 Å thick", "the search is short and can miss the lowest arrangement, and the barriers have no image lowering or band bending", "the k-mesh is shifted to leave out the zone's centre, so states at a band's very edge aren't sampled; a negative barrier means that the Fermi level lies in the band, and its size is rough", "VASP supplied the band edges' small steps from the k-mesh to the true extrema, and the spin–orbit shift"], "electron_barrier_eV": 4.09, "hole_barrier_eV": 1.21, "hse06_band_gap_eV": 5.3, "interface_energy_J_per_m2": 3.81, "interface_energy_with_no_reservoir_J_per_m2": 3.81, "values_are": "means over the cells", "cells_without_a_result": 0, "barrier_standard_error_eV": 0.08, "barrier_standard_error_is": "from the 0.14 eV by which such a contact's cells usually scatter", "chemical_potentials_against_the_elements_eV": {"C": 0.0, "Bi": 0.0}, "cells": [{"contact_face": "(0001)", "contact_strains_percent": [-3.8, -3.8], "area_angstrom2": 32.9, "formula": "C108Bi16", "electron_barrier_eV": 3.96, "hole_barrier_eV": 1.33, "interface_energy_J_per_m2": 3.48, "k_mesh": [6, 4, 1], "largest_force_eV_per_angstrom": 0.211, "relaxation_settled": true, "thickest_mixed_layer_angstrom": 0.0, "contact_atoms": 16, "contact_atoms_over_3.6_angstrom_from_the_semiconductors": 12, "structure_from_the_learned_potential": {"lattice_angstrom": [[0.0, 4.361, 0.0], [-7.553, 0.0, 0.0], [0.0, -1.476, 37.502]], "species": ["Bi", "Bi", "Bi", "Bi", "C", "C", "C", "C", "C", "C", "C", "C", "C", "C", "C", "C", "C", "C", "C", "C", "C", "C", "C", "C", "C", "C", "C", "C", "C", "C", "C", "C", "C", "C", "C", "C", "C", "C", "C", "C", "C", "C", "C", "C", "C", "C", "C", "C", "C", "C", "C", "C", "C", "C", "C", "C", "C", "C", "C", "C", "C", "C", "C", "C", "C", "C", "C", "C", "C", "C", "C", "C", "C", "C", "C", "C", "C", "C", "C", "C", "C", "C", "C", "C", "C", "C", "C", "C", "C", "C", "C", "C", "C", "C", "C", "C", "C", "C", "C", "C", "C", "C", "C", "C", "C", "C", "C", "C", "C", "C", "C", "C", "Bi", "Bi", "Bi", "Bi", "Bi", "Bi", "Bi", "Bi", "Bi", "Bi", "Bi", "Bi"], "cartesian_positions_angstrom": [[-5.046, 1.482, -13.538], [-1.269, 3.662, -13.538], [-2.515, 1.454, -10.446], [-6.293, 3.64, -10.445], [-5.071, 2.93, -8.468], [-1.292, 0.746, -8.469], [-2.52, 2.867, -8.473], [-7.519, 2.928, -8.472], [-3.744, 0.746, -8.473], [-6.296, 0.692, -8.471], [-3.776, 3.634, -8.066], [-1.26, 3.632, -8.068], [-5.035, 1.456, -8.068], [-7.555, 1.456, -8.066], [-6.296, 3.638, -7.895], [-2.519, 1.453, -7.897], [-3.777, 3.635, -6.437], [-1.259, 3.636, -6.438], [-5.035, 1.453, -6.438], [-0.0, 1.454, -6.437], [-6.294, 3.634, -6.385], [-2.517, 1.453, -6.386], [-3.782, 2.184, -5.914], [-6.294, 2.173, -5.914], [-1.253, 2.185, -5.915], [-0.006, 0.004, -5.913], [-2.518, 4.354, -5.912], [-5.03, 0.003, -5.912], [-3.782, 2.181, -4.369], [-1.252, 2.18, -4.369], [-6.294, 2.18, -4.368], [-0.003, 0.003, -4.367], [-2.518, 4.35, -4.366], [-5.033, 0.005, -4.366], [-3.775, 0.726, -3.853], [-5.034, 2.909, -3.853], [-1.26, 0.724, -3.853], [-2.517, 2.901, -3.853], [-6.295, 0.731, -3.853], [-7.554, 2.908, -3.852], [-3.777, 0.727, -2.313], [-5.036, 2.907, -2.313], [-1.259, 0.727, -2.313], [-2.518, 2.907, -2.313], [-6.294, 0.727, -2.313], [-7.553, 2.907, -2.313], [-2.518, 1.454, -1.799], [-3.777, 3.634, -1.799], [0.0, 1.454, -1.799], [-1.259, 3.634, -1.799], [-5.036, 1.454, -1.799], [-6.294, 3.634, -1.799], [-2.518, 1.454, -0.257], [-3.777, 3.634, -0.257], [0.0, 1.454, -0.257], [-1.259, 3.634, -0.257], [-5.036, 1.454, -0.257], [-6.294, 3.634, -0.257], [-1.259, 2.18, 0.257], [-2.518, 4.361, 0.257], [-6.294, 2.18, 0.257], [0.0, 4.361, 0.257], [-3.777, 2.18, 0.257], [-5.036, 4.361, 0.257], [-1.259, 2.18, 1.799], [-2.518, 4.361, 1.799], [-6.294, 2.18, 1.799], [0.0, 4.361, 1.799], [-3.777, 2.18, 1.799], [-5.036, 4.361, 1.799], [0.0, 2.907, 2.313], [-1.259, 0.727, 2.313], [-5.036, 2.907, 2.313], [-6.294, 0.727, 2.313], [-2.518, 2.907, 2.313], [-3.777, 0.727, 2.313], [0.002, 2.913, 3.853], [-1.256, 0.73, 3.854], [-5.036, 2.909, 3.854], [-6.292, 0.734, 3.853], [-2.516, 2.91, 3.854], [-3.774, 0.729, 3.853], [-3.772, 3.634, 4.364], [-6.297, 3.639, 4.365], [-5.031, 1.461, 4.365], [-1.258, 3.642, 4.365], [-2.52, 1.454, 4.364], [-7.547, 1.456, 4.364], [-3.775, 3.635, 5.91], [-6.299, 3.632, 5.911], [-1.261, 3.64, 5.912], [-5.034, 1.464, 5.911], [-7.549, 1.449, 5.909], [-2.524, 1.456, 5.909], [-1.258, 2.18, 6.38], [-5.037, 4.365, 6.38], [-7.554, -0.001, 6.429], [-6.296, 2.181, 6.43], [-3.776, 2.185, 6.431], [-2.52, 0.004, 6.428], [-1.264, 2.176, 7.89], [-5.045, 4.358, 7.889], [-3.781, 2.172, 8.058], [-0.004, 4.356, 8.057], [-6.299, 2.178, 8.059], [-2.524, -0.008, 8.057], [-2.489, 2.88, 8.463], [-0.04, 2.883, 8.462], [-3.817, 0.698, 8.46], [-6.267, 0.704, 8.463], [-5.038, 2.943, 8.458], [-1.265, 0.759, 8.456], [-1.26, 2.176, 10.438], [-5.038, -0.001, 10.438], [-6.284, 2.198, 13.504], [-2.507, 0.018, 13.504], [-3.764, 2.201, 15.204], [0.012, 0.02, 15.203], [-1.252, 2.19, 17.881], [-5.029, 0.01, 17.881], [-2.517, 0.018, 19.578], [-6.293, 2.198, 19.577], [-0.011, 0.004, 22.261], [-3.787, 2.184, 22.262]]}, "structure_relaxed_in_r2scan": {"lattice_angstrom": [[0.0, 4.361, 0.0], [-7.553, 0.0, 0.0], [-0.007, -1.472, 37.459]], "species": ["Bi", "Bi", "Bi", "Bi", "C", "C", "C", "C", "C", "C", "C", "C", "C", "C", "C", "C", "C", "C", "C", "C", "C", "C", "C", "C", "C", "C", "C", "C", "C", "C", "C", "C", "C", "C", "C", "C", "C", "C", "C", "C", "C", "C", "C", "C", "C", "C", "C", "C", "C", "C", "C", "C", "C", "C", "C", "C", "C", "C", "C", "C", "C", "C", "C", "C", "C", "C", "C", "C", "C", "C", "C", "C", "C", "C", "C", "C", "C", "C", "C", "C", "C", "C", "C", "C", "C", "C", "C", "C", "C", "C", "C", "C", "C", "C", "C", "C", "C", "C", "C", "C", "C", "C", "C", "C", "C", "C", "C", "C", "C", "C", "C", "C", "Bi", "Bi", "Bi", "Bi", "Bi", "Bi", "Bi", "Bi", "Bi", "Bi", "Bi", "Bi"], "cartesian_positions_angstrom": [[-5.034, 1.479, -13.382], [-1.258, 3.66, -13.382], [-2.52, 1.451, -10.421], [-6.296, 3.638, -10.422], [-5.071, 2.927, -8.469], [-1.292, 0.747, -8.466], [-2.518, 2.865, -8.469], [-7.519, 2.93, -8.469], [-3.743, 0.743, -8.465], [-6.296, 0.688, -8.466], [-3.776, 3.63, -8.067], [-1.26, 3.634, -8.07], [-5.035, 1.455, -8.069], [-7.554, 1.457, -8.066], [-6.294, 3.635, -7.882], [-2.518, 1.452, -7.882], [-3.776, 3.636, -6.44], [-1.259, 3.637, -6.44], [-5.034, 1.45, -6.44], [-0.0, 1.452, -6.439], [-6.295, 3.634, -6.385], [-2.518, 1.454, -6.385], [-3.782, 2.184, -5.919], [-6.293, 2.174, -5.919], [-1.254, 2.184, -5.919], [-0.004, 0.002, -5.912], [-2.517, 4.358, -5.912], [-5.032, -0.0, -5.911], [-3.784, 2.18, -4.372], [-1.252, 2.18, -4.372], [-6.294, 2.181, -4.372], [-0.004, 0.005, -4.365], [-2.518, 4.348, -4.366], [-5.032, 0.007, -4.365], [-3.773, 0.726, -3.855], [-5.034, 2.91, -3.856], [-1.262, 0.725, -3.856], [-2.517, 2.898, -3.856], [-6.295, 0.734, -3.856], [-7.555, 2.909, -3.856], [-3.777, 0.727, -2.313], [-5.036, 2.907, -2.313], [-1.259, 0.727, -2.313], [-2.518, 2.907, -2.313], [-6.294, 0.727, -2.313], [-7.553, 2.907, -2.313], [-2.518, 1.454, -1.799], [-3.777, 3.634, -1.799], [0.0, 1.454, -1.799], [-1.259, 3.634, -1.799], [-5.036, 1.454, -1.799], [-6.294, 3.634, -1.799], [-2.518, 1.454, -0.257], [-3.777, 3.634, -0.257], [0.0, 1.454, -0.257], [-1.259, 3.634, -0.257], [-5.036, 1.454, -0.257], [-6.294, 3.634, -0.257], [-1.259, 2.18, 0.257], [-2.518, 4.361, 0.257], [-6.294, 2.18, 0.257], [0.0, 4.361, 0.257], [-3.777, 2.18, 0.257], [-5.036, 4.361, 0.257], [-1.259, 2.18, 1.799], [-2.518, 4.361, 1.799], [-6.294, 2.18, 1.799], [0.0, 4.361, 1.799], [-3.777, 2.18, 1.799], [-5.036, 4.361, 1.799], [0.0, 2.907, 2.313], [-1.259, 0.727, 2.313], [-5.036, 2.907, 2.313], [-6.294, 0.727, 2.313], [-2.518, 2.907, 2.313], [-3.777, 0.727, 2.313], [0.001, 2.908, 3.855], [-1.257, 0.727, 3.856], [-5.036, 2.908, 3.855], [-6.294, 0.728, 3.855], [-2.517, 2.904, 3.854], [-3.779, 0.725, 3.856], [-3.77, 3.629, 4.366], [-6.299, 3.633, 4.368], [-5.036, 1.461, 4.369], [-1.26, 3.639, 4.365], [-2.523, 1.448, 4.367], [-7.547, 1.453, 4.369], [-3.773, 3.632, 5.912], [-6.299, 3.63, 5.914], [-1.258, 3.639, 5.911], [-5.035, 1.46, 5.916], [-7.551, 1.45, 5.915], [-2.522, 1.45, 5.914], [-1.26, 2.181, 6.384], [-5.036, 4.361, 6.384], [-7.553, -0.001, 6.44], [-6.296, 2.179, 6.44], [-3.775, 2.182, 6.438], [-2.517, -0.001, 6.438], [-1.261, 2.178, 7.881], [-5.035, 4.36, 7.881], [-3.778, 2.184, 8.065], [-0.003, 4.358, 8.067], [-6.295, 2.177, 8.069], [-2.52, 0.003, 8.068], [-2.484, 2.89, 8.462], [-0.035, 2.884, 8.464], [-3.813, 0.712, 8.464], [-6.262, 0.703, 8.464], [-5.038, 2.947, 8.466], [-1.26, 0.765, 8.466], [-1.264, 2.181, 10.419], [-5.034, 0.002, 10.419], [-6.298, 2.192, 13.394], [-2.52, 0.011, 13.393], [-3.774, 2.192, 15.081], [0.002, 0.011, 15.082], [-1.264, 2.191, 17.887], [-5.041, 0.011, 17.886], [-2.521, 0.01, 19.569], [-6.297, 2.191, 19.569], [-0.012, 0.006, 22.387], [-3.788, 2.187, 22.387]]}}, {"contact_face": "(11-20)", "contact_strains_percent": [5.4, -3.8], "area_angstrom2": 32.9, "formula": "C120Bi12", "electron_barrier_eV": 4.13, "hole_barrier_eV": 1.16, "interface_energy_J_per_m2": 3.91, "k_mesh": [6, 4, 1], "largest_force_eV_per_angstrom": 0.238, "relaxation_settled": true, "thickest_mixed_layer_angstrom": 0.0, "contact_atoms": 12, "contact_atoms_over_3.6_angstrom_from_the_semiconductors": 8, "structure_from_the_learned_potential": {"lattice_angstrom": [[-2.518, -4.361, 0.0], [5.035, -4.361, 0.0], [-0.908, 3.375, 35.362]], "species": ["Bi", "Bi", "Bi", "Bi", "C", "C", "C", "C", "C", "C", "C", "C", "C", "C", "C", "C", "C", "C", "C", "C", "C", "C", "C", "C", "C", "C", "C", "C", "C", "C", "C", "C", "C", "C", "C", "C", "C", "C", "C", "C", "C", "C", "C", "C", "C", "C", "C", "C", "C", "C", "C", "C", "C", "C", "C", "C", "C", "C", "C", "C", "C", "C", "C", "C", "C", "C", "C", "C", "C", "C", "C", "C", "C", "C", "C", "C", "C", "C", "C", "C", "C", "C", "C", "C", "C", "C", "C", "C", "C", "C", "C", "C", "C", "C", "C", "C", "C", "C", "C", "C", "C", "C", "C", "C", "C", "C", "C", "C", "C", "C", "C", "C", "C", "C", "C", "C", "C", "C", "C", "C", "C", "C", "C", "C", "Bi", "Bi", "Bi", "Bi", "Bi", "Bi", "Bi", "Bi"], "cartesian_positions_angstrom": [[3.161, -6.714, -15.531], [0.557, -5.108, -15.354], [0.038, -2.952, -12.528], [3.765, -3.602, -12.491], [-0.002, -4.326, -10.539], [1.233, -2.183, -10.533], [-1.23, -2.188, -10.523], [1.26, -6.573, -10.529], [2.543, -4.336, -10.499], [5.01, -4.343, -10.478], [-0.006, -5.808, -10.165], [2.53, -5.817, -10.136], [1.262, -3.624, -10.039], [-0.002, -1.444, -10.042], [-1.267, -3.626, -10.038], [3.778, -3.628, -9.936], [-0.005, -5.811, -8.496], [2.519, -5.815, -8.482], [1.264, -3.632, -8.468], [-1.262, -3.631, -8.462], [-0.004, -1.442, -8.463], [3.771, -3.62, -8.424], [1.255, -5.09, -7.984], [-1.258, -5.084, -7.969], [0.0, -2.902, -7.962], [2.511, -2.896, -7.953], [3.771, -5.081, -7.953], [2.52, -7.263, -7.951], [1.257, -5.09, -6.425], [-1.254, -5.087, -6.418], [-0.001, -2.905, -6.413], [3.774, -5.088, -6.412], [2.511, -2.897, -6.411], [2.522, -7.263, -6.41], [0.003, -4.36, -5.904], [2.514, -4.359, -5.905], [-2.518, -4.359, -5.91], [1.26, -6.538, -5.907], [1.255, -2.176, -5.893], [3.776, -6.537, -5.897], [0.0, -4.359, -4.362], [1.259, -6.54, -4.368], [2.518, -4.362, -4.362], [2.518, -8.721, -4.373], [1.259, -2.18, -4.356], [-1.258, -2.18, -4.36], [0.001, -1.448, -3.854], [3.78, -3.634, -3.857], [0.001, -5.813, -3.854], [-1.263, -3.636, -3.853], [2.516, -5.815, -3.851], [1.26, -3.634, -3.854], [0.0, -1.454, -2.313], [3.777, -3.634, -2.313], [0.0, -5.814, -2.313], [-1.259, -3.634, -2.313], [2.518, -5.814, -2.313], [1.259, -3.634, -2.313], [-1.259, -5.088, -1.799], [2.518, -7.268, -1.799], [1.259, -5.088, -1.799], [0.0, -2.907, -1.799], [3.777, -5.088, -1.799], [2.518, -2.907, -1.799], [-1.259, -5.088, -0.257], [2.518, -7.268, -0.257], [1.259, -5.088, -0.257], [0.0, -2.907, -0.257], [3.777, -5.088, -0.257], [2.518, -2.907, -0.257], [0.0, -4.361, 0.257], [-1.259, -2.18, 0.257], [2.518, -4.361, 0.257], [1.259, -2.18, 0.257], [0.0, 0.0, 0.257], [1.259, -6.541, 0.257], [0.0, -4.361, 1.799], [-1.259, -2.18, 1.799], [2.518, -4.361, 1.799], [1.259, -2.18, 1.799], [0.0, 0.0, 1.799], [1.259, -6.541, 1.799], [1.259, -3.634, 2.313], [0.0, -1.454, 2.313], [3.777, -3.634, 2.313], [0.0, -5.814, 2.313], [-1.259, -3.634, 2.313], [2.518, -5.814, 2.313], [1.262, -3.635, 3.856], [0.002, -1.452, 3.85], [3.78, -3.634, 3.858], [0.004, -5.814, 3.851], [-1.26, -3.633, 3.858], [2.517, -5.812, 3.853], [1.257, -5.089, 4.367], [2.521, -2.903, 4.364], [3.782, -5.096, 4.366], [0.0, -2.905, 4.366], [2.52, -7.262, 4.372], [-1.257, -5.087, 4.366], [1.255, -5.088, 5.906], [3.781, -5.094, 5.907], [2.524, -2.904, 5.904], [-1.254, -5.091, 5.91], [-0.004, -2.9, 5.918], [2.521, -7.269, 5.928], [2.521, -4.363, 6.378], [0.0, -4.353, 6.412], [1.262, -2.187, 6.41], [0.0, -0.003, 6.422], [1.262, -6.538, 6.434], [-1.261, -2.181, 6.447], [2.517, -4.362, 7.886], [0.004, -4.364, 7.984], [1.263, -2.185, 7.993], [-2.524, -4.368, 7.995], [1.243, -6.535, 8.085], [-1.258, -2.177, 8.114], [1.283, -3.652, 8.427], [3.748, -3.655, 8.448], [2.509, -5.777, 8.478], [-0.024, -5.797, 8.472], [-1.258, -3.66, 8.486], [0.022, -1.45, 8.488], [2.52, -4.375, 10.444], [-1.292, -5.041, 10.478], [-1.776, -2.809, 13.258], [0.662, -5.568, 13.462], [-0.376, -0.632, 15.183], [1.981, -3.485, 15.392], [0.944, -5.429, 17.886], [-1.732, -3.918, 18.069]]}, "structure_relaxed_in_r2scan": {"lattice_angstrom": [[-2.518, -4.361, 0.0], [5.035, -4.361, 0.0], [-0.676, 3.531, 35.347]], "species": ["Bi", "Bi", "Bi", "Bi", "C", "C", "C", "C", "C", "C", "C", "C", "C", "C", "C", "C", "C", "C", "C", "C", "C", "C", "C", "C", "C", "C", "C", "C", "C", "C", "C", "C", "C", "C", "C", "C", "C", "C", "C", "C", "C", "C", "C", "C", "C", "C", "C", "C", "C", "C", "C", "C", "C", "C", "C", "C", "C", "C", "C", "C", "C", "C", "C", "C", "C", "C", "C", "C", "C", "C", "C", "C", "C", "C", "C", "C", "C", "C", "C", "C", "C", "C", "C", "C", "C", "C", "C", "C", "C", "C", "C", "C", "C", "C", "C", "C", "C", "C", "C", "C", "C", "C", "C", "C", "C", "C", "C", "C", "C", "C", "C", "C", "C", "C", "C", "C", "C", "C", "C", "C", "C", "C", "C", "C", "Bi", "Bi", "Bi", "Bi", "Bi", "Bi", "Bi", "Bi"], "cartesian_positions_angstrom": [[2.927, -6.917, -15.435], [0.423, -4.977, -15.382], [0.034, -2.914, -12.492], [3.784, -3.646, -12.467], [0.005, -4.339, -10.548], [1.24, -2.187, -10.529], [-1.232, -2.196, -10.514], [1.27, -6.583, -10.546], [2.548, -4.347, -10.501], [5.013, -4.346, -10.475], [0.004, -5.819, -10.172], [2.53, -5.823, -10.14], [1.272, -3.637, -10.049], [0.001, -1.445, -10.044], [-1.26, -3.639, -10.047], [3.778, -3.633, -9.93], [-0.003, -5.81, -8.508], [2.526, -5.817, -8.496], [1.269, -3.634, -8.482], [-1.262, -3.636, -8.475], [0.003, -1.45, -8.474], [3.777, -3.634, -8.429], [1.262, -5.09, -8.0], [-1.258, -5.087, -7.978], [0.002, -2.909, -7.975], [2.518, -2.899, -7.967], [3.78, -5.094, -7.958], [2.522, -7.264, -7.96], [1.262, -5.094, -6.437], [-1.256, -5.088, -6.426], [0.002, -2.911, -6.427], [3.774, -5.094, -6.418], [2.515, -2.901, -6.423], [2.522, -7.263, -6.42], [0.004, -4.365, -5.919], [2.516, -4.36, -5.916], [-2.518, -4.361, -5.914], [1.259, -6.54, -5.91], [1.258, -2.18, -5.913], [3.78, -6.544, -5.907], [0.001, -4.363, -4.373], [1.258, -6.542, -4.367], [2.515, -4.36, -4.37], [2.521, -8.724, -4.369], [1.258, -2.18, -4.371], [-1.258, -2.181, -4.368], [0.0, -1.456, -3.853], [3.777, -3.636, -3.856], [-0.0, -5.814, -3.855], [-1.257, -3.634, -3.855], [2.517, -5.814, -3.855], [1.256, -3.633, -3.855], [0.0, -1.454, -2.313], [3.777, -3.634, -2.313], [0.0, -5.814, -2.313], [-1.259, -3.634, -2.313], [2.518, -5.814, -2.313], [1.259, -3.634, -2.313], [-1.259, -5.088, -1.799], [2.518, -7.268, -1.799], [1.259, -5.088, -1.799], [0.0, -2.907, -1.799], [3.777, -5.088, -1.799], [2.518, -2.907, -1.799], [-1.259, -5.088, -0.257], [2.518, -7.268, -0.257], [1.259, -5.088, -0.257], [0.0, -2.907, -0.257], [3.777, -5.088, -0.257], [2.518, -2.907, -0.257], [0.0, -4.361, 0.257], [-1.259, -2.18, 0.257], [2.518, -4.361, 0.257], [1.259, -2.18, 0.257], [0.0, 0.0, 0.257], [1.259, -6.541, 0.257], [0.0, -4.361, 1.799], [-1.259, -2.18, 1.799], [2.518, -4.361, 1.799], [1.259, -2.18, 1.799], [0.0, 0.0, 1.799], [1.259, -6.541, 1.799], [1.259, -3.634, 2.313], [0.0, -1.454, 2.313], [3.777, -3.634, 2.313], [0.0, -5.814, 2.313], [-1.259, -3.634, 2.313], [2.518, -5.814, 2.313], [1.255, -3.633, 3.857], [-0.001, -1.455, 3.854], [3.778, -3.633, 3.859], [-0.002, -5.815, 3.85], [-1.261, -3.634, 3.859], [2.516, -5.815, 3.856], [1.253, -5.091, 4.363], [2.518, -2.903, 4.363], [3.779, -5.093, 4.365], [-0.006, -2.906, 4.372], [2.518, -7.264, 4.376], [-1.26, -5.088, 4.369], [1.253, -5.09, 5.904], [3.781, -5.09, 5.909], [2.519, -2.904, 5.903], [-1.262, -5.088, 5.918], [-0.005, -2.906, 5.925], [2.515, -7.262, 5.939], [2.518, -4.365, 6.373], [0.002, -4.358, 6.418], [1.258, -2.188, 6.414], [-0.006, 0.006, 6.425], [1.253, -6.536, 6.441], [-1.259, -2.179, 6.451], [2.52, -4.362, 7.874], [0.005, -4.355, 7.991], [1.26, -2.189, 7.985], [-2.529, -4.358, 7.993], [1.249, -6.531, 8.084], [-1.258, -2.178, 8.117], [1.286, -3.647, 8.419], [3.749, -3.647, 8.447], [2.512, -5.774, 8.488], [-0.026, -5.799, 8.457], [-1.262, -3.658, 8.492], [0.023, -1.446, 8.472], [2.516, -4.349, 10.409], [-1.292, -5.078, 10.438], [-1.786, -3.04, 13.322], [0.746, -5.374, 13.412], [-0.508, -0.8, 15.286], [1.953, -3.149, 15.356], [1.064, -5.641, 17.97], [-1.545, -3.662, 18.01]]}}, {"contact_face": "(01-12)", "contact_strains_percent": [2.9, -3.8], "area_angstrom2": 22.0, "formula": "C80Bi14", "electron_barrier_eV": 4.17, "hole_barrier_eV": 1.13, "interface_energy_J_per_m2": 4.04, "k_mesh": [6, 6, 1], "largest_force_eV_per_angstrom": 0.058, "relaxation_settled": true, "thickest_mixed_layer_angstrom": 0.0, "contact_atoms": 14, "contact_atoms_over_3.6_angstrom_from_the_semiconductors": 10, "structure_from_the_learned_potential": {"lattice_angstrom": [[0.0, 4.361, 0.0], [-5.035, 0.0, 0.0], [-0.311, 0.884, 43.021]], "species": ["Bi", "Bi", "Bi", "Bi", "C", "C", "C", "C", "C", "C", "C", "C", "C", "C", "C", "C", "C", "C", "C", "C", "C", "C", "C", "C", "C", "C", "C", "C", "C", "C", "C", "C", "C", "C", "C", "C", "C", "C", "C", "C", "C", "C", "C", "C", "C", "C", "C", "C", "C", "C", "C", "C", "C", "C", "C", "C", "C", "C", "C", "C", "C", "C", "C", "C", "C", "C", "C", "C", "C", "C", "C", "C", "C", "C", "C", "C", "C", "C", "C", "C", "C", "C", "C", "C", "Bi", "Bi", "Bi", "Bi", "Bi", "Bi", "Bi", "Bi", "Bi", "Bi"], "cartesian_positions_angstrom": [[-1.214, 0.999, -15.948], [-4.133, 3.175, -16.14], [-1.271, 2.702, -12.98], [-3.785, 0.738, -12.59], [-1.255, 2.198, -10.576], [-2.541, 0.003, -10.5], [-5.009, 0.009, -10.498], [-3.775, 2.143, -10.489], [-1.258, 0.729, -10.128], [-2.522, 2.902, -10.092], [0.011, 2.906, -10.093], [-3.772, 0.72, -9.962], [-1.252, 0.729, -8.481], [-2.514, 2.902, -8.476], [0.003, 2.906, -8.477], [-3.775, 0.723, -8.434], [-1.256, 3.634, -7.982], [-3.771, 3.627, -7.96], [0.0, 1.458, -7.962], [-2.508, 1.452, -7.963], [-1.254, 3.635, -6.426], [-3.773, 3.629, -6.417], [-0.001, 1.456, -6.419], [-2.509, 1.455, -6.417], [-1.254, 2.182, -5.906], [-3.773, 2.178, -5.908], [-2.512, -0.001, -5.91], [0.003, 0.001, -5.909], [-3.774, 2.179, -4.366], [-1.259, 2.183, -4.367], [-2.516, 4.364, -4.367], [0.001, 4.36, -4.368], [-3.776, 0.726, -3.854], [0.001, 2.906, -3.854], [-1.255, 0.728, -3.854], [-2.516, 2.909, -3.854], [-3.777, 0.727, -2.313], [0.0, 2.907, -2.313], [-1.259, 0.727, -2.313], [-2.518, 2.907, -2.313], [-2.518, 1.454, -1.799], [-3.777, 3.634, -1.799], [0.0, 1.454, -1.799], [-1.259, 3.634, -1.799], [-2.518, 1.454, -0.257], [-3.777, 3.634, -0.257], [0.0, 1.454, -0.257], [-1.259, 3.634, -0.257], [-1.259, 2.18, 0.257], [-2.518, 4.361, 0.257], [-3.777, 2.18, 0.257], [0.0, 4.361, 0.257], [-1.259, 2.18, 1.799], [-2.518, 4.361, 1.799], [-3.777, 2.18, 1.799], [0.0, 4.361, 1.799], [0.0, 2.907, 2.313], [-1.259, 0.727, 2.313], [-2.518, 2.907, 2.313], [-3.777, 0.727, 2.313], [-0.002, 2.906, 3.852], [-1.259, 0.726, 3.856], [-2.517, 2.904, 3.853], [-3.778, 0.728, 3.857], [-1.256, 3.631, 4.363], [-2.517, 1.457, 4.367], [-3.78, 3.631, 4.363], [-0.001, 1.453, 4.373], [-1.255, 3.633, 5.908], [-2.518, 1.457, 5.906], [-3.782, 3.629, 5.91], [-0.001, 1.451, 5.931], [-2.519, 0.001, 6.382], [-3.776, 2.179, 6.424], [-1.26, 2.182, 6.424], [0.001, -0.005, 6.429], [-2.521, -0.002, 7.908], [-3.772, 2.18, 8.037], [-1.267, 2.183, 8.038], [-0.001, -0.003, 8.07], [-2.52, 2.938, 8.439], [-3.749, 0.717, 8.447], [-1.288, 0.718, 8.442], [-0.0, 2.888, 8.52], [-2.508, 0.016, 10.544], [-5.022, 2.409, 10.927], [-2.172, 1.902, 14.11], [-0.058, -0.284, 13.91], [-2.425, 1.878, 17.2], [-4.538, -0.303, 17.24], [-4.782, -0.285, 20.408], [-1.831, 1.896, 20.579], [-2.087, 1.903, 23.75], [-4.198, -0.277, 23.793]]}, "structure_relaxed_in_r2scan": {"lattice_angstrom": [[0.0, 4.361, 0.0], [-5.035, 0.0, 0.0], [-0.257, 0.886, 42.829]], "species": ["Bi", "Bi", "Bi", "Bi", "C", "C", "C", "C", "C", "C", "C", "C", "C", "C", "C", "C", "C", "C", "C", "C", "C", "C", "C", "C", "C", "C", "C", "C", "C", "C", "C", "C", "C", "C", "C", "C", "C", "C", "C", "C", "C", "C", "C", "C", "C", "C", "C", "C", "C", "C", "C", "C", "C", "C", "C", "C", "C", "C", "C", "C", "C", "C", "C", "C", "C", "C", "C", "C", "C", "C", "C", "C", "C", "C", "C", "C", "C", "C", "C", "C", "C", "C", "C", "C", "Bi", "Bi", "Bi", "Bi", "Bi", "Bi", "Bi", "Bi", "Bi", "Bi"], "cartesian_positions_angstrom": [[-1.201, 0.965, -15.81], [-4.107, 3.14, -16.017], [-1.255, 2.722, -12.967], [-3.766, 0.858, -12.553], [-1.257, 2.199, -10.558], [-2.54, 0.012, -10.496], [-5.012, 0.012, -10.494], [-3.774, 2.15, -10.5], [-1.258, 0.734, -10.13], [-2.521, 2.907, -10.093], [0.007, 2.908, -10.096], [-3.776, 0.724, -9.954], [-1.257, 0.73, -8.487], [-2.517, 2.905, -8.486], [0.001, 2.905, -8.486], [-3.776, 0.721, -8.44], [-1.258, 3.634, -7.988], [-3.776, 3.627, -7.964], [-0.002, 1.454, -7.968], [-2.513, 1.454, -7.968], [-1.258, 3.634, -6.428], [-3.777, 3.627, -6.421], [-0.005, 1.455, -6.422], [-2.512, 1.455, -6.422], [-1.259, 2.181, -5.909], [-3.776, 2.177, -5.91], [-2.516, -0.002, -5.914], [-0.001, -0.001, -5.914], [-3.777, 2.18, -4.367], [-1.26, 2.182, -4.367], [-2.518, 4.36, -4.369], [-0.001, 4.36, -4.37], [-3.777, 0.726, -3.856], [-0.001, 2.908, -3.854], [-1.259, 0.727, -3.856], [-2.518, 2.908, -3.854], [-3.777, 0.727, -2.313], [0.0, 2.907, -2.313], [-1.259, 0.727, -2.313], [-2.518, 2.907, -2.313], [-2.518, 1.454, -1.799], [-3.777, 3.634, -1.799], [0.0, 1.454, -1.799], [-1.259, 3.634, -1.799], [-2.518, 1.454, -0.257], [-3.777, 3.634, -0.257], [0.0, 1.454, -0.257], [-1.259, 3.634, -0.257], [-1.259, 2.18, 0.257], [-2.518, 4.361, 0.257], [-3.777, 2.18, 0.257], [0.0, 4.361, 0.257], [-1.259, 2.18, 1.799], [-2.518, 4.361, 1.799], [-3.777, 2.18, 1.799], [0.0, 4.361, 1.799], [0.0, 2.907, 2.313], [-1.259, 0.727, 2.313], [-2.518, 2.907, 2.313], [-3.777, 0.727, 2.313], [-0.0, 2.906, 3.855], [-1.258, 0.727, 3.859], [-2.517, 2.909, 3.854], [-3.778, 0.728, 3.859], [-1.254, 3.632, 4.367], [-2.518, 1.46, 4.366], [-3.781, 3.632, 4.366], [-0.0, 1.453, 4.374], [-1.256, 3.632, 5.914], [-2.519, 1.457, 5.91], [-3.781, 3.63, 5.913], [-0.001, 1.451, 5.935], [-2.519, 0.002, 6.385], [-3.778, 2.179, 6.433], [-1.261, 2.181, 6.432], [-0.0, -0.006, 6.434], [-2.518, -0.0, 7.899], [-3.773, 2.177, 8.04], [-1.266, 2.176, 8.043], [-0.0, -0.009, 8.077], [-2.52, 2.935, 8.445], [-3.754, 0.712, 8.443], [-1.282, 0.712, 8.439], [-0.001, 2.886, 8.503], [-2.533, -0.134, 10.5], [-5.044, 2.368, 10.923], [-2.229, 1.932, 14.028], [-0.102, -0.255, 13.805], [-2.455, 1.885, 17.116], [-4.576, -0.294, 17.146], [-4.768, -0.285, 20.318], [-1.826, 1.891, 20.531], [-2.023, 1.913, 23.7], [-4.143, -0.266, 23.732]]}}], "run_times": ["structure search with the learned potential PET-MAD, 3 runs (94 to 132 atoms): 468 to 769 s each on 16 vCPUs (AMD EPYC, Intel Xeon).", "r²SCAN relaxation in our DFT code, 3 runs (94 to 132 atoms): 81 to 122 s each on 16 vCPUs (AMD EPYC).", "r²SCAN single point in our DFT code (124 atoms): 216 s on 16 vCPUs (Intel Xeon).", "r²SCAN single point in our DFT code, 2 runs (94 to 132 atoms): 70 to 97 s each on 16 vCPUs (AMD EPYC, Intel Xeon)."]}